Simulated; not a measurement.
{"reaction": "Ge(C5Me5)2 → Ge(C5Me5) + C5Me5", "what": "Loss of C5Me5 from bis(pentamethylcyclopentadienyl)germanium as a radical, in the gas", "ligands": {"C5Me5": "pentamethylcyclopentadienyl"}, "about": "Each species is calculated as one uncharged molecule in vacuum, in its lowest form found, whatever its form in a real solid, liquid or vapour. Molecules are chosen to fill series, and some have never been made.", "series": ["Loss of C5Me5 from M(C5Me5)2 as a radical, in the gas", "Loss of X from GeX2 as a radical, in the gas"], "method": {"program": "The DFT code, in Gaussian basis sets, with all electrons and scalar relativity (X2C).", "structures": "Shapes, conformers and spins were searched with the learned potential OrbMol-v2. The lowest few of each spin were then relaxed in PBE0-D3(BJ), which also gave the harmonic vibrations. That used x2c-TZVPPall on C and H, and the energies' basis on other atoms.", "energies": "Single points on those structures, each with a search for lower electronic states, in x2c-TZVPPall (quadruple zeta from K on) with added diffuse functions, and with no counterpoise correction. Open shells are unrestricted, and so is a singlet where that lowers it. Each species has the spin that is lowest in ωB97M-V, which is the main method. ωB97M(2) is a double hybrid.", "thermal_terms": "An ideal gas at 1 bar, of rigid rotors with PBE0-D3(BJ)'s unscaled harmonic vibrations. The entropy of modes under about 100 cm⁻¹ is damped by Grimme's formula. Only one conformer counts, so entropies and free energies of floppy molecules are rough. All the methods share these terms, and the spin–orbit shift.", "charges_and_bond_orders": "Intrinsic charges and spin populations come from the DFT code's own form of intrinsic atomic orbitals, and bond orders are Wiberg–Mayer indices in similar orbitals.", "spin_orbit_coupling": "Only degenerate radicals' first-order lowering is counted, from their PBE0 orbitals, or for a free atom from the DFT code's built-in PBE atom."}, "check_against_measurements": "This reaction counts as unchecked, as the check had too few cases like it. On 36 measured main-group bond enthalpies (nearly all to H, halogens or alkyls, and none of them to Ga or In), ωB97M-V is off by a mean of 10 kJ/mol (3.1%), and passes the marks that were set beforehand.", "check_of_the_search": "Of 139 random reactions that were searched again, with 2.5 times the effort and other random starts, 0 of 263 species and 2 of 32 saddles came out over 4 kJ/mol lower. The largest fall in a barrier was 41 kJ/mol (13%). The reaction enthalpies moved by a mean of 0.1 kJ/mol (0.04%). That leaves out 1 whose repeat hadn't ended.", "products_less_reactants": {"enthalpy_at_298_K_kJ_per_mol": {"ωB97M-V": 241.6, "PBE0-D3(BJ)": 237.5, "r²SCAN-D4": 220.6, "ωB97M(2)": 260.0}, "agreement": "The 4 values agree on its sign. They span 39 kJ/mol, or 16% of ωB97M-V's.", "its_parts_kJ_per_mol": {"ωB97M-V electronic energy": 252.5, "spin–orbit shift": 0.0, "PBE0-D3(BJ) zero-point energy": -10.0, "heating to 298 K": -0.9}, "PBE0-D3(BJ)_entropy_at_298_K_J_per_mol_K": 183, "ωB97M-V_Gibbs_energy_at_1_bar_kJ_per_mol": {"298 K": 187, "500 K": 146, "700 K": 105}, "D3(BJ)_dispersion's_part_of_PBE0's_value_kJ_per_mol": 29.0}, "the_broken_bond_in_PBE0-D3(BJ)": {"ligand": "C5Me5", "binds": "by 3 of its 5 possible donor atoms", "distances_Å": {"Ge–C": [2.41, 2.474, 2.495, 2.608, 2.622]}, "sum_of_those_bonds'_orders": 1.05, "ligand's_intrinsic_charge_e": -0.27, "ligand's_Bader_charge_e": -0.42, "electronic_energy_to_part_the_unrelaxed_fragments_kJ_per_mol": 300, "their_relaxation_afterwards_kJ_per_mol": {"the rest": -28, "the ligand": -24}}, "ceilings_on_the_rate": {"method": "A rough ceiling, as no path was searched: the equilibrium constant, times the rate at which the two products would rejoin if every collision of hard spheres 5 Å across did so, and at most kT/h. A barrier to rejoining, a change of spin or the need to line up makes the real rate lower, perhaps by powers of ten. It's the forward rate alone, in the high-pressure limit, so a small molecule at a reactor's pressure can be far slower, and a surface far faster. The rates aren't checked against measurements, and an error of 10 kJ/mol changes one 8-fold at 300 °C. The methods share their entropies, whose error can be tenfold too, and isn't in the spread.", "200 °C": {"log10_of_the_rate_per_s": {"ωB97M-V": -7.1, "PBE0-D3(BJ)": -6.7, "r²SCAN-D4": -4.8, "ωB97M(2)": -9.1}, "spread_across_methods_in_powers_of_ten": 4.4, "in_ωB97M-V": {"set_by": "the products' parting", "ΔH_kJ_per_mol": 240, "log10_of_the_prefactor_of_exp(−ΔH/RT)_per_s": 19.4}}, "300 °C": {"log10_of_the_rate_per_s": {"ωB97M-V": -2.4, "PBE0-D3(BJ)": -2.0, "r²SCAN-D4": -0.4, "ωB97M(2)": -4.0}, "spread_across_methods_in_powers_of_ten": 3.6, "in_ωB97M-V": {"set_by": "the products' parting", "ΔH_kJ_per_mol": 239, "log10_of_the_prefactor_of_exp(−ΔH/RT)_per_s": 19.4}}, "400 °C": {"log10_of_the_rate_per_s": {"ωB97M-V": 1.0, "PBE0-D3(BJ)": 1.3, "r²SCAN-D4": 2.6, "ωB97M(2)": -0.5}, "spread_across_methods_in_powers_of_ten": 3.1, "in_ωB97M-V": {"set_by": "the products' parting", "ΔH_kJ_per_mol": 237, "log10_of_the_prefactor_of_exp(−ΔH/RT)_per_s": 19.4}}}, "species": [{"species": "Ge(C5Me5)2", "name": "bis(pentamethylcyclopentadienyl)germanium", "formula": "C20H30Ge", "spin": "singlet", "spins_tried": ["singlet", "triplet"], "starts_relaxed": {"by the learned potential": 38, "by DFT, until clearly higher": 4}, "in_PBE0-D3(BJ)": {"bonds_to_the_centre": [{"ligand": "C5Me5", "count": 1, "binds": "by 3 of its 5 possible donor atoms", "distances_Å": {"Ge–C": [2.418, 2.441, 2.536, 2.575, 2.637]}, "sum_of_those_bonds'_orders": 1.05, "ligand's_intrinsic_charge_e": -0.26}, {"ligand": "C5Me5", "count": 1, "binds": "by 3 of its 5 possible donor atoms", "distances_Å": {"Ge–C": [2.41, 2.474, 2.495, 2.608, 2.622]}, "sum_of_those_bonds'_orders": 1.05, "ligand's_intrinsic_charge_e": -0.27}], "angles_degrees": {"C5Me5–Ge–C5Me5": [131]}, "centre's_charge_e": {"intrinsic": 0.53, "Bader": 0.83}, "dipole_moment_D": 0.3, "highest_filled_level_eV": -5.31, "orbital_gap_eV": 4.99, "zero_point_energy_kJ_per_mol": 1160.4, "entropy_at_298_K_J_per_mol_K": 744, "strongest_harmonic_infrared_bands_[cm⁻¹,km/mol]": [[282, 332], [1479, 88], [3034, 504], [3094, 91], [3125, 134]], "atoms_Å": "Ge 0.000 0.000 0.000; C 0.902 3.254 -0.484; C 1.476 1.901 -0.234; C 1.853 1.387 1.037; C 1.645 2.074 2.344; C 2.497 0.144 0.835; C 3.048 -0.735 1.905; C 2.512 -0.125 -0.551; C 3.104 -1.323 -1.211; C 1.884 0.959 -1.220; C 1.784 1.127 -2.699; H 0.153 3.525 0.263; H 0.429 3.318 -1.464; H 1.681 4.022 -0.450; H 0.754 2.704 2.329; H 1.531 1.360 3.161; H 2.493 2.719 2.595; H 3.019 -1.787 1.616; H 4.092 -0.492 2.128; H 2.490 -0.635 2.837; H 2.583 -1.570 -2.138; H 3.064 -2.202 -0.566; H 4.156 -1.160 -1.468; H 0.992 1.823 -2.974; H 2.718 1.518 -3.116; H 1.580 0.179 -3.202; C -1.601 -1.306 -2.806; C -1.884 -0.770 -1.444; C -2.108 -1.535 -0.273; C -2.036 -3.021 -0.180; C -2.401 -0.648 0.785; C -2.702 -1.026 2.195; C -2.364 0.676 0.277; C -2.686 1.915 1.041; C -2.052 0.603 -1.110; C -2.072 1.736 -2.078; H -1.011 -2.224 -2.766; H -2.526 -1.542 -3.342; H -1.051 -0.587 -3.415; H -1.736 -3.348 0.817; H -3.005 -3.484 -0.393; H -1.320 -3.435 -0.891; H -2.206 -1.956 2.477; H -3.775 -1.173 2.351; H -2.379 -0.255 2.896; H -3.765 2.093 1.076; H -2.229 2.797 0.589; H -2.337 1.856 2.073; H -3.055 1.828 -2.550; H -1.344 1.602 -2.880; H -1.858 2.688 -1.592"}}, {"species": "Ge(C5Me5)", "name": "(pentamethylcyclopentadienyl)germanium", "formula": "C10H15Ge", "spin": "doublet", "⟨S²⟩_in_ωB97M-V": 0.754, "spins_tried": ["doublet", "quartet"], "starts_relaxed": {"by the learned potential": 50, "by DFT, until clearly higher": 3}, "in_PBE0-D3(BJ)": {"bonds_to_the_centre": [{"ligand": "C5Me5", "count": 1, "binds": "by 3 of its 5 possible donor atoms", "distances_Å": {"Ge–C": [2.155, 2.328, 2.328, 2.769, 2.769]}, "sum_of_those_bonds'_orders": 1.55, "ligand's_intrinsic_charge_e": -0.12}], "centre's_charge_e": {"intrinsic": 0.12, "Bader": 0.35}, "centre's_intrinsic_spin_population": 0.88, "dipole_moment_D": 1.48, "highest_filled_level_eV": -3.64, "orbital_gap_eV": 2.48, "zero_point_energy_kJ_per_mol": 579.9, "entropy_at_298_K_J_per_mol_K": 488, "strongest_harmonic_infrared_bands_[cm⁻¹,km/mol]": [[1407, 22], [3033, 214], [3087, 24], [3105, 20], [3138, 62]], "atoms_Å": "Ge 0.000 0.000 0.000; C 1.441 3.376 1.200; C 0.708 2.147 1.601; C -0.655 1.871 1.221; C -1.593 2.864 0.622; C -1.029 0.612 1.793; C -2.416 0.101 1.985; C 0.173 0.040 2.321; C 0.261 -1.238 3.085; C 1.207 1.041 2.264; C 2.599 0.816 2.738; H 2.426 3.425 1.664; H 1.587 3.416 0.116; H 0.894 4.278 1.484; H -1.991 3.537 1.389; H -1.095 3.482 -0.127; H -2.442 2.378 0.141; H -2.832 0.478 2.926; H -3.077 0.417 1.179; H -2.442 -0.988 2.022; H 1.246 -1.698 2.984; H 0.089 -1.068 4.153; H -0.480 -1.963 2.747; H 2.617 0.467 3.774; H 3.194 1.726 2.684; H 3.106 0.056 2.134"}}, {"species": "C5Me5", "name": "pentamethylcyclopentadienyl radical", "formula": "C10H15", "smiles": "C[C]1C(C)=C(C)C(C)=C1C", "spin": "doublet", "⟨S²⟩_in_ωB97M-V": 0.767}], "run_times": ["search over shapes, conformers and spins, with the learned potential OrbMol-v2, 3 runs (25 to 51 atoms): 55 to 784 s each on 4 vCPUs (AMD EPYC).", "PBE0-D3(BJ) relaxations and vibrations, in the DFT code (51 atoms): 853 s on 32 vCPUs (AMD EPYC).", "single points in four functionals, with PBE0's charges and bond orders, in the DFT code (51 atoms): 293 s on 32 vCPUs (AMD EPYC).", "PBE0-D3(BJ) relaxations and vibrations, in the DFT code (26 atoms): 469 s on 16 vCPUs (Intel Xeon).", "single points in four functionals, with PBE0's charges and bond orders, in the DFT code (26 atoms): 354 s on 16 vCPUs (Intel Xeon).", "PBE0-D3(BJ) relaxations and vibrations, in the DFT code (25 atoms): 180 s on 8 vCPUs (AMD EPYC).", "single points in four functionals, with PBE0's charges and bond orders, in the DFT code (25 atoms): 133 s on 8 vCPUs (AMD EPYC).", "PBE0-D3(BJ) single points of the two unrelaxed fragments, in the DFT code (26 atoms): 24 s on 16 vCPUs (AMD EPYC)."]}